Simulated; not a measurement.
{"subject": "Segregation of Ru in place of Al to the Σ3 (111)[1-10] symmetric tilt boundary of IrAl (CsCl type)", "series": ["Guests in place of Al at the Σ3 (111)[1-10] symmetric tilt boundary of IrAl (CsCl type), in which the guest changes", "Ru in place of Al at the grain boundaries of IrAl (CsCl type), in which the boundary changes"], "method": "Plane-wave PAW r²SCAN, at a cutoff of 570 eV, with no spin–orbit coupling, zero-point energy or entropy. The periodic cell has 128 sites and one guest for every 0.62 nm² of the boundary, 8.5 Å from its images. Its size is fixed, and its second boundary, whose atoms are held, is 14.5 Å away. The learned potential PET-MAD proposed forms at the boundary from 24 starts. r²SCAN relaxed 2 of those forms, mostly the likeliest to be lowest. The perfect crystal, in a cell of 128 sites, was searched likewise. Throughout, the perfect crystal included, the guest replaces one Al atom. It may prefer another sort of site, which isn't compared here. A guest beside a vacancy wasn't tried, and a large one may lie lower there. Relaxations ran to 0.015 eV/Å, looser than the program's default, on 6 k-points with a Gaussian smearing of 0.25 eV. Each energy is a single point on 32 k-points, at a smearing of 0.15 eV, with a search for lower electronic states, extrapolated to no smearing. In those the program solves a few k-points and interpolates to the rest, which isn't its default, and the search's trials take a coarser mesh. The other cells' meshes are about as dense. The other methods are such single points on r²SCAN's lowest structures, scaled to their own volume of IrAl: PBEsol (360 eV, lengths × 0.9984) and RPBE (360 eV, lengths × 1.0128). Neighbours are an element's atoms up to 1.25 times as far as its nearest. A segregation energy is a form's energy less that of the guest's lowest form in the perfect crystal, so a negative one means that the boundary binds it. Whether the guest would dissolve or precipitate isn't tested.", "known_errors": "In our tests on 6 cases in conducting compounds, twice the area moved the lowest segregation energy by 0.03 eV on average (3% of the mean size, and at most 0.05 eV), and the change in the work of separation by 0.02 eV on average (2% of the mean size, and at most 0.03 eV). Harder searches on other potentials found a form over 0.05 eV lower, in the bulk or at the boundary, in 1 of 20 random cases, and on the faces in 1 of 20. The wider cells were of NiAl, RuAl and TiN, the searches were in those, ZrN and TaN, and neither had a silicide or an antisite. Perfect IrAl is barely stable against vacancies, and in r²SCAN slightly unstable. ", "lab_check": "Too few measurements could be compared to pass or fail our segregation energies in conducting compounds. Against the only one, a loosely measured free energy in NiAl, r²SCAN bound the guest too strongly, by 438% of the measured size.", "clean_boundary": {"method": "r²SCAN", "crystal": "CsCl type", "sigma": 3, "disorientation_deg": 60.0, "energy_J_m2": 1.556, "excess_volume_A": 0.63, "work_of_separation_J_m2": 3.53, "roomiest_hole_radius_A": 2.11, "roomiest_hole_radius_in_the_bulk_A": 1.67, "repeat_in_coincidence_cells": 1, "found_by": "A search of 949 trials on interatomic potentials, ranked by the learned PET-MAD, varied the grains' slide, the boundary's number of atoms and its repeat, at the crystal's composition. r²SCAN relaxed the lowest candidates, and this is the lowest of those that ended soundly, or the simplest that ties with it."}, "in_the_perfect_crystal": [{"form": "in place of Al", "r²SCAN": {"site_without_the_guest": {"neighbours": "8 Ir at a mean 2.59 Å and 6 Al at a mean 2.99 Å", "Voronoi_volume_A3": 13.4}, "guest_to_neighbours_A": {"Ir": [2.65, 2.65, 2.65, 2.65, 2.65, 2.65, 2.65, 2.65], "Al": [2.95, 2.95, 2.95, 2.95, 2.95, 2.95]}, "guest_Voronoi_volume_A3": 13.9, "largest_move_of_the_host_A": 0.06, "guest_Bader_charge_e": 0.0, "guest_Hirshfeld_moment_muB": 0.0}, "PBEsol": {"guest_Hirshfeld_moment_muB": 0.0}, "RPBE": {"guest_Hirshfeld_moment_muB": 0.0}}], "at_the_boundary": [{"form": "in place of Al, on the plane (the roomiest site)", "such_places_per_nm2": 6.44, "r²SCAN": {"site_without_the_guest": {"neighbours": "8 Ir at a mean 2.81 Å and 6 Al at a mean 3.13 Å", "Voronoi_volume_A3": 17.4}, "guest_to_neighbours_A": {"Ir": [2.74, 2.74, 2.75, 2.75, 2.75, 2.75, 2.93, 2.93], "Al": [3.13, 3.13, 3.13, 3.13, 3.13, 3.13]}, "guest_Voronoi_volume_A3": 17.1, "largest_move_of_the_host_A": 0.05, "guest_Bader_charge_e": 0.27, "guest_Hirshfeld_moment_muB": 1.27, "segregation_energy_eV": -1.52}, "PBEsol": {"guest_Hirshfeld_moment_muB": 0.0}, "RPBE": {"guest_Hirshfeld_moment_muB": 0.0}}, {"form": "off its site, 0.4 Å from the plane, with one Al site (the tightest) left empty 1.5 Å away", "such_places_per_nm2": 12.88, "r²SCAN": {"site_without_the_guest": {"neighbours": "7 Ir at a mean 2.61 Å and 6 Al at a mean 3.09 Å", "Voronoi_volume_A3": 15.2}, "guest_off_that_site_A": 1.54, "guest_to_neighbours_A": {"Al": [2.51, 2.65, 2.66, 2.66], "Ir": [2.62, 2.62, 2.64, 2.92, 2.92, 2.92]}, "guest_Voronoi_volume_A3": 15.8, "largest_move_of_the_host_A": 0.19, "guest_Bader_charge_e": -0.79, "guest_Hirshfeld_moment_muB": 0.0, "segregation_energy_eV": -1.49}}], "lowest_form": {"segregation_energy_eV": {"r²SCAN": -1.52, "PBEsol": -1.35, "RPBE": -1.26}, "agreement": "The methods agree on the sign. In r²SCAN, PBEsol and RPBE the boundary binds the guest. They span 0.26 eV, or 17% of the largest."}, "cohesion": {"method": "The cell is parted at the weakest cut that was found for the clean boundary (others may be as weak) by 13 Å of vacuum, with a dipole correction, and relaxed. The change in the work of separation is the guest's energy on the faces less that in its lowest form at the boundary (Rice and Wang's measure), so a positive one strengthens it and a negative one embrittles it. This is ideal brittle parting, with no plasticity, and it matters only as far as the guest gathers there. r²SCAN relaxed 3 of the potential's forms on the faces.", "lab_check": "Too few measurements could be compared to pass or fail our changes to cohesion in conducting compounds. r²SCAN had the right sign for 0 of 2 guests that mechanical tests find to strengthen NiAl's boundaries, or for 2 of 2 with the guest left where the cut finds it. No other compound was checked.", "doubts": ["Some of these results are doubtful; see the notes after them."], "with_the_guest_in_its_lowest_form_on_or_just_under_either_face": {"form": "in place of Al, 1.2 Å beneath the outermost plane of a face that ends in Al", "r²SCAN": {"site_without_the_guest": {"neighbours": "7 Ir at a mean 2.64 Å and 6 Al at a mean 2.97 Å", "Voronoi_volume_A3": 15.3}, "guest_to_neighbours_A": {"Ir": [2.51, 2.51, 2.51, 2.82, 2.82, 2.83, 3.01], "Al": [2.73, 2.73, 2.74, 3.27, 3.27, 3.27]}, "guest_Voronoi_volume_A3": 16.7, "largest_move_of_the_host_A": 0.07, "guest_Bader_charge_e": -0.01, "guest_Hirshfeld_moment_muB": 1.26, "change_in_work_function_eV": -0.41, "segregation_energy_eV": -1.38}, "PBEsol": {"guest_Hirshfeld_moment_muB": 0.46}, "RPBE": {"guest_Hirshfeld_moment_muB": 0.79}, "change_in_work_of_separation_eV_per_guest": {"r²SCAN": 0.15, "PBEsol": 0.23, "RPBE": 0.13}, "at_this_coverage": {"r²SCAN": {"J_m2": 0.04, "percent_of_the_clean_work": 1.1}}, "agreement": "The methods agree on the sign. In r²SCAN, PBEsol and RPBE it raises the work of separation of the boundary. They span 0.10 eV, or 43% of the largest."}, "with_the_guest_left_where_that_cut_finds_it": {"form": "in place of Al, 0.2 Å beyond the outermost plane of a face that ends in Al", "r²SCAN": {"site_without_the_guest": {"neighbours": "4 Ir at a mean 2.59 Å and 3 Al at a mean 2.85 Å"}, "guest_to_neighbours_A": {"Ir": [2.62, 2.62, 2.62, 2.73], "Al": [2.97, 2.97, 2.97]}, "largest_move_of_the_host_A": 0.06, "guest_Bader_charge_e": 0.3, "guest_Hirshfeld_moment_muB": 2.44, "change_in_work_function_eV": -0.35, "segregation_energy_eV": -0.85}, "PBEsol": {"guest_Hirshfeld_moment_muB": 1.91}, "RPBE": {"guest_Hirshfeld_moment_muB": 2.12}, "change_in_work_of_separation_eV_per_guest": {"r²SCAN": 0.67, "PBEsol": 1.16, "RPBE": 0.74}, "at_this_coverage": {"r²SCAN": {"J_m2": 0.17, "percent_of_the_clean_work": 4.9}}, "agreement": "The methods agree on the sign. In r²SCAN, PBEsol and RPBE it raises the work of this parting, which isn't the easiest. They span 0.49 eV, or 42% of the largest."}, "notes_on_the_results": {"doubts": ["So its faces are metastable, and the value of a guest that disturbs them is unsure by up to about 0.3 eV."]}}, "structure": {"about": "The lowest form at the boundary, relaxed in r²SCAN, in Å, from the guest outwards. The boundary is normal to z.", "cell": [[8.467, 0.0, 0.0], [4.234, 7.333, 0.0], [0.0, 0.0, 28.918]], "atoms": "Ru 0.00 0.00 0.00; Ir 2.10 1.21 -1.29; Ir 2.10 1.21 1.29; Ir -2.10 1.21 -1.29; Ir 0.00 -2.42 1.29; Ir -2.10 1.21 1.29; Ir 0.00 -2.42 -1.29; Ir 0.00 0.00 2.93; Ir 0.00 0.00 -2.93; Al 2.12 -1.22 1.94; Al 0.00 2.45 -1.94; Al 0.00 2.45 1.94; Al 2.12 -1.23 -1.94; Al -2.12 -1.22 1.95; Al -2.12 -1.23 -1.95; Al -4.23 -0.01 0.00; Al -2.13 -3.66 0.00; Al 2.12 1.22 3.78; Al 2.12 1.22 -3.78; Al 0.00 -2.45 3.78; Al -2.12 1.22 3.78; Al -2.12 1.22 -3.78; Al 0.00 -2.45 -3.78; Ir -4.23 -2.44 -1.30; Ir -4.23 -2.44 1.30; Ir 4.23 0.01 2.96; Ir 2.13 3.66 2.96; Ir 2.13 3.66 -2.96; Ir 4.23 0.01 -2.96; Al 4.23 2.44 1.91; Al 4.23 2.44 -1.91; Ir 2.11 -1.22 4.65; Ir 0.00 2.44 4.65; Ir 0.00 2.44 -4.65; Ir -2.12 -1.22 4.65; Ir 2.11 -1.22 -4.65; Ir -2.12 -1.22 -4.65; Al 0.00 0.00 5.48; Al 0.00 0.00 -5.48; Al -4.23 -2.44 3.77; Al -4.23 -2.45 -3.77; Ir 4.23 2.44 4.66; Ir 4.23 2.44 -4.66; Ir 2.11 1.22 6.37; Ir 2.11 1.22 -6.37; Ir 0.00 -2.44 6.37; Ir -2.12 1.22 6.37; Ir -2.12 1.22 -6.37; Ir 0.00 -2.44 -6.37; Al 4.23 0.00 5.48; Al 2.12 3.67 5.48; Al 2.12 3.66 -5.48; Al 4.23 0.00 -5.48; Al -6.33 -3.66 0.00; Al 2.11 -1.22 7.22; Al 0.00 2.44 7.22; Al 0.00 2.44 -7.22; Al 2.12 -1.22 -7.22; Al -2.12 -1.22 7.22; Al -2.12 -1.22 -7.22; Ir 6.34 3.66 2.96; Ir 6.34 3.66 -2.96; Ir -4.24 -2.45 6.36; Ir -4.23 -2.45 -6.36; Ir 0.00 0.00 8.07; Ir 0.00 0.00 -8.08; Al 4.23 2.44 7.22; Al 4.23 2.44 -7.22; Ir 4.23 0.00 8.07; Ir 2.11 3.67 8.07; Ir 2.11 3.66 -8.08; Ir 4.23 0.00 -8.08; Al 6.35 3.67 5.48; Al 6.35 3.66 -5.48; Al 2.11 1.22 8.96; Al 2.11 1.22 -8.96; Al -2.12 1.22 8.96; Al 0.00 -2.45 8.96; Al -2.12 1.22 -8.96; Al 0.00 -2.45 -8.96; Ir 0.00 2.44 9.79; Ir 2.11 -1.22 9.79; Ir 0.00 2.44 -9.79; Ir 2.11 -1.22 -9.79; Ir -2.12 -1.22 9.79; Ir -2.12 -1.22 -9.79; Al -4.24 -2.45 8.96; Al -4.24 -2.45 -8.96; Al 0.00 0.00 10.67; Al 0.00 0.00 -10.67; Ir 6.35 3.67 8.07; Ir 6.35 3.67 -8.08; Ir 4.23 2.44 9.79; Ir 4.23 2.44 -9.79; Al 2.11 3.66 10.67; Al 4.23 0.00 10.67; Al 2.11 3.66 -10.67; Al 4.23 0.00 -10.67; Ir 2.11 1.22 11.49; Ir 2.11 1.22 -11.49; Ir 0.00 -2.45 11.49; Ir -2.12 1.22 11.49; Ir -2.12 1.22 -11.49; Ir 0.00 -2.45 -11.49; Ir -4.24 -2.45 11.49; Ir -4.24 -2.45 -11.49; Al 0.00 2.44 12.50; Al 2.11 -1.23 12.50; Al 0.00 2.44 -12.50; Al 2.11 -1.23 -12.50; Al -2.12 -1.23 12.50; Al -2.12 -1.23 -12.50; Al 6.35 3.66 10.67; Al 6.35 3.66 -10.67; Ir 0.00 0.00 13.17; Ir 0.00 0.00 -13.17; Al 4.23 2.44 12.50; Al 4.23 2.44 -12.50; Ir 2.11 3.66 13.17; Ir 4.23 0.00 13.17; Ir 2.11 3.66 -13.17; Ir 4.23 0.00 -13.17; Al 2.11 1.22 14.46; Al -2.12 1.22 14.46; Al 0.00 -2.45 14.46; Ir 6.35 3.66 13.17; Ir 6.35 3.66 -13.17; Al -4.24 -2.45 14.46"}, "run_times": ["relaxations with the learned potential PET-MAD, which propose the guest's sites, 3 runs (128 atoms): 60 to 68 s each on 16 vCPUs (AMD EPYC).", "r²SCAN relaxation, 6 runs (128 atoms): 139 to 903 s each on 8 vCPUs (AMD EPYC, Intel Xeon).", "r²SCAN single point, with a search for lower electronic states, in the DFT code, 2 runs (128 atoms): 34 to 38 s each on one H200.", "r²SCAN single point, with a search for lower electronic states, in the DFT code, 2 runs (128 atoms): 1,223 to 1,790 s each on 16 vCPUs (Intel Xeon).", "PBEsol stresses of the perfect crystal, for its lattice, in the DFT code (2 atoms): 8 s on 16 vCPUs (AMD EPYC).", "PBEsol single point, with a search for lower electronic states, in the DFT code, 3 runs (128 atoms): 130 to 373 s each on 16 vCPUs (AMD EPYC, Intel Xeon).", "RPBE stresses of the perfect crystal, for its lattice, in the DFT code (2 atoms): 8 s on 16 vCPUs (AMD EPYC).", "RPBE single point, with a search for lower electronic states, in the DFT code, 3 runs (128 atoms): 102 to 173 s each on 16 vCPUs (AMD EPYC).", "r²SCAN single point, with a search for lower electronic states, in the DFT code, in which at least one calculation stopped for want of memory (128 atoms): 1,254 s on 16 vCPUs (AMD EPYC).", "r²SCAN single point, with a search for lower electronic states, in the DFT code (128 atoms): 805 s on 32 vCPUs (AMD EPYC).", "r²SCAN relaxation, 8 runs (128 atoms): 13 to 23 s each on one H100.", "r²SCAN single point, with a search for lower electronic states, in the DFT code, 6 runs (128 atoms): 38 to 76 s each on one H100.", "PBEsol single point, with a search for lower electronic states, in the DFT code, 3 runs (128 atoms): 24 to 34 s each on one H100.", "RPBE single point, with a search for lower electronic states, in the DFT code, 3 runs (128 atoms): 31 to 38 s each on one H100.", "PBEsol single point, with a search for lower electronic states, in the DFT code (128 atoms): 21 s on one H200.", "RPBE single point, with a search for lower electronic states, in the DFT code (128 atoms): 21 s on one H200."]}